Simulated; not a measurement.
{"formula": "(NH4)2NaFeF6", "space_group": "Fm-3m", "property": "magnetic ground state among collinear orders", "method": {"name": "r²SCAN+U (U = 2.5 eV on Fe)", "program": "dft", "known_error": "On oxides and halides with a U in our tests, it told rightly whether a magnet has a net moment or is an antiferromagnet in 158 of 184, missed measured ordered moments by 0.3 μB on average, and gave an order to 10 of 11 that really have none. Its competing phases and elements may have used one too. Put on one zero, their energies agreed within 0.13 meV per atom in nine of ten, but about one magnetic run in fifty ended in another state."}, "notes": ["The moments are spins alone, and a site's is that within a sphere whose radius is about 0.4 of its atom's shortest bond.", "In our tests on five chlorides and bromides, the gap in r²SCAN with a U was up to 1.5 eV too narrow. We have tested no fluoride, whose gap may be several eV too narrow."], "caution": "Some of these results are doubtful; see the notes after them.", "structure": {"cell": {"a": 8.525}, "sites": [["Na", "4a", 0, 0, 0], ["Fe", "4b", 0.5, 0.5, 0.5], ["N", "8c", 0.25, 0.25, 0.25], ["H", "32f", 0.3191, 0.3191, 0.3191], ["F", "24e", 0.2727, 0, 0]], "relaxed_in": "r²SCAN+U (U = 2.5 eV on Fe)", "starting_structure": "a calculated one from the Materials Project"}, "values": {"magnetic_order": "antiferromagnetic", "kind_of_order_is_decided_in_this_method": true, "net_moment_μB_per_formula_unit": 0.0, "site_moments_μB": {"Fe": [4.07, -4.07], "F": [0.09, -0.09]}, "list_of_orders": [{"order": "the ground state's order (spins opposed in 2/3 of the Fe–Fe pairs at 6.03 Å)", "energy_meV_per_magnetic_atom": -0.6}, {"order": "spins opposed in half of the Fe–Fe pairs at 6.03 Å", "energy_meV_per_magnetic_atom": -0.5}, {"order": "parallel spins", "energy_meV_per_magnetic_atom": 0}, {"order": "no moments", "energy_meV_per_magnetic_atom": 3338}]}, "ground_state": {"method": "r²SCAN+U", "program": "dft", "energy_above_hull_meV_per_atom": 5}, "notes_on_the_results": {"notes": ["By their coarse meshes of k-points, the list's energies can be several meV off.", "The lowest orders that were compared lie within 1 meV per magnetic atom of each other, so in this method the crystal would order only below about 10 K, if at all, unless other pairs of spins couple more strongly.", "Spins are opposed in 2/3 of the Fe–Fe pairs at 6.03 Å and in none at 8.53 Å. The spins form alternating (100) layers, 4.3 Å apart.", "This is the lowest state found from four collinear starts. The list's distances and energies, per Fe, are from rougher runs with fewer k-points, on the structure relaxed from parallel spins. With the full k-points, and relaxed only where that promised a gain, this state lies 0.6 meV per Fe below parallel spins. Relaxing this order promised next to no gain, so its structure is the one to which the parallel start relaxed. In the list, the state at +3338 is a metal."]}}